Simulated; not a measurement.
{"formula": "Ca2ZnBiSb", "space_group": "Cmc2_1", "property": "orbital make-up of the electronic states", "method": {"name": "r²SCAN+rVV10, with Löwdin's projections of the states", "program": "our DFT code", "known_error": "In our tests on 61 crystals, our DFT code and VASP agreed within 0.05 eV on a centre and 1 point on a share nine times in ten, but another choice of orbitals often changes a share by 10 to 60% of itself, and typically moves a centre by 0.1 eV, or by 0.3 for an early metal's d and 0.7 for a metal's p."}, "notes": ["Our DFT code projects the states on free atoms' orbitals, made orthogonal by Löwdin's method, and our own script averages over energy, so counts and shares are approximate.", "A shell's centre is the mean energy of the middle 80% of its filled states, over all its element's atoms, and its marks are the means around their 10% and 90% points. Its count includes its share of the bonds, so a formally empty shell has one too.", "In our tests against measurement (in arXiv:1505.05245 and arXiv:2007.11150), r²SCAN put the d states of Zn and Cd 1.6 to 3.2 eV too high.", "Energies are from the valence-band top, and states are counted down to −17 eV. A shell may have gaps between its marks, so its centre is a mean and needn't be a level. Weight in a distant band can pull a mark far out, and the centre too.", "The shares of the highest filled and the lowest empty state are means over any states that are degenerate with them. Those within 0.3 eV can differ, since a flatter band nearby can outweigh that state.", "The rest of the states lies in shells that aren't named, such as most elements' outer s, or in no orbital, as between the atoms. Most metals' empty p shells aren't projected on, so their neighbours' counts and shares take in part of that weight.", "The empty d shell of Ca is projected on for the shares, and not for the counts.", "The d shell of Ca is wide enough to take in part of the neighbours' states, so its weight in the filled states can be too high.", "These states are calculated without spin–orbit coupling, which would split Bi 6p and Sb 5p, and could mix or swap the make-up of the band edges.", "The remaining notes are on the crystal's structure and ground state.", "Without spin–orbit coupling, the gap in r²SCAN+rVV10 of a compound of Pb, Bi or Po can be far wider than the real one, as it is in PbTe and Bi₂Te₃.", "With spin–orbit coupling a gap in r²SCAN+rVV10 is usually too narrow, so it needn't be nearer the real one than the gap without."], "structure": {"cell": {"a": 4.579, "b": 17.199, "c": 7.186}, "sites": [["Ca", "4a", 0, 0.0167, 0], ["Ca", "4a", 0, 0.1993, 0.2861], ["Zn", "4a", 0, 0.4101, 0.16], ["Bi", "4a", 0, 0.1705, 0.7607], ["Sb", "4a", 0, 0.4324, 0.779]], "relaxed_in": "r²SCAN+rVV10", "starting_structure": "a calculated one from the Open Quantum Materials Database"}, "values": {"filled_shells": {"Zn 3d": {"electrons_per_atom": 10.0, "centre_eV": -7.7, "lower_mark_eV": -7.8, "upper_mark_eV": -7.6}, "Bi 6s": {"electrons_per_atom": 1.8, "centre_eV": -11.02, "lower_mark_eV": -11.3, "upper_mark_eV": -8.7}, "Bi 6p": {"electrons_per_atom": 4.8, "centre_eV": -2.21, "lower_mark_eV": -4.3, "upper_mark_eV": -1.1}, "Sb 5s": {"electrons_per_atom": 1.8, "centre_eV": -9.57, "lower_mark_eV": -10.0, "upper_mark_eV": -6.3}, "Sb 5p": {"electrons_per_atom": 4.8, "centre_eV": -2.49, "lower_mark_eV": -4.6, "upper_mark_eV": -1.2}}, "shares_within_0.3_eV_of_the_valence_band_top_percent": {"Bi 6p": 46, "Sb 5p": 36, "Ca 3d": 13, "Zn 3d": 1, "the rest": 3}, "shares_within_0.3_eV_of_the_conduction_band_bottom_percent": {"Ca 3d": 58, "Sb 5p": 10, "Bi 6p": 4, "Bi 6s": 1, "Sb 5s": 1, "the rest": 26}, "shares_of_the_highest_filled_state_percent": {"Bi 6p": 48, "Sb 5p": 29, "Ca 3d": 16, "Zn 3d": 1, "the rest": 5}, "shares_of_the_lowest_empty_state_percent": {"Ca 3d": 62, "Sb 5p": 7, "Bi 6p": 3, "Sb 5s": 1, "the rest": 26}}, "ground_state": {"method": "r²SCAN+rVV10", "program": "our DFT code", "energy_above_hull_meV_per_atom": 0, "magnetic_order": "none"}, "run_times": {"this_property": ["Our DFT code, r²SCAN+rVV10 single point with density of states, 2 runs (10 atoms, 196 k-points, 1,352-point k-mesh for the density of states): 66 to 72 s each on 16 vCPUs (AMD EPYC).", "Of these, the runs added for the analysis of the shells (methods run: r²SCAN+rVV10) used 19 vCPU-minutes.", "Of these, the runs added for the analysis of the band edges (methods run: r²SCAN+rVV10) used 18 vCPU-minutes.", "A calculation may also rest on runs that weren't added for it."]}}